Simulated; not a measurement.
{"what": "The passage of one Ne atom from the gas through graphene with a trivacancy.", "series": ["Gases through graphene with a trivacancy (the gas changes)", "Ne through openings in graphene (the opening changes)"], "method": "Plane-wave PAW DFT in VASP 6.6.1, with Gaussian smearing of 0.05 eV, and a correction of the energy for the cell's dipole. Structures, and every value that names no other method, are from r²SCAN+rVV10 on a shifted 2×2 k-mesh, at its own lattice constant. Structures, paths and vibrations are on quicker settings (450 eV, coarser grids and softer datasets), and the values under energies are single points at 500 eV. At each minimum and top the next lower total moment was tried too. So was the next higher, if the free guest and the empty sheet have that much, if moments were opposed, or if the gap for turning a spin was under 1.2 eV. Where a low-lying state had two or more unpaired electrons on separate atoms, one start with those opposed was tried as well. The values of HSE06+D3(BJ), rev-vdW-DF2, RPBE+D3(0) are single points at those structures, from r²SCAN+rVV10's lowest spin state and any of another total within 0.4 eV, and not their own minima or saddles. D3 is added by the library dftd3, with no three-body term. Each value under energies includes the change that r²SCAN+rVV10 gave on a shifted 4×4 k-mesh. The periodic cell is neutral, with one guest, and the sheet free-standing, with no substrate or field. Spin is collinear, with no spin–orbit coupling. Energies are static, with no zero-point or thermal terms, except where they say so.", "search": "The learned potential PET-MAD-S 1.6 proposed the structures. It relaxed the gas from 36 random places and turns within the sheet, each at a fixed height and within 2.5 Å of the defect's middle, and from ten above it. From 1 of the lowest of those in which the gas and the sheet stayed whole, it pulled the gas out to both sides, which gave 1 whole way through. r²SCAN+rVV10 followed the lowest from end to end, by our own optimiser: each image was relaxed across the path, with a spring to its proposed place, and the saddles of any highest humps were then converged with no spring. A saddle's order was tested only in the gas's own vibrations. Minima were relaxed in r²SCAN+rVV10 with every atom free and the cell fixed. No way was tried on which the gas comes out in pieces or changes atoms with the sheet, and reactions weren't searched for, so a lower route or minimum may exist.", "lab_check": "This kind missed four of its five marks against measurements, in r²SCAN+rVV10, one of them only for want of two rates. The barriers out of bilayer silica's cage for Ar, Kr and Xe are 1% under, 11% over and 22% over those that we infer from release temperatures on Ru (Zhong et al., Adv. Funct. Mater. 29, 1806583), so their rise from Ar to Xe is 57% too steep. Ten wells on graphene are 19% deeper in all than values scaled from graphite's, and neon's twice as deep. Three wells' heights are within 4%. Of twelve measured limits on rates through perfect sheets, ten are met, and for two we have no rate. We found no measured barrier for a known vacancy, boundary or hole, so those are unchecked.", "known_errors": "The search can miss a lower path or minimum. Eight random cases were searched again, harder and from another seed: seven gave the same within 2 meV, and one a top 16% higher. In cells 1.8 times as large, three cases on graphene and h-BN had tops and wells within 7%. The other functionals are at the main one's lattice constant, so part of their spread is strain. In graphene and h-BN, RPBE gains about 0.8 eV for each Å by which the sheet's bonds lengthen in all, which can be most of a low barrier, and rev-vdW-DF2 a third of that. On the chalcogenides that turns the relaxations' noise into up to 0.01 eV, or all of helium's well. ", "definitions": "Energies count from the free, relaxed gas and the empty sheet, unless they say otherwise. The path runs from above the sheet to below it. A height is that of the gas's centre of mass over the sheet's middle plane, as that lies about the opening. A well is a minimum in which the gas is whole, and none of its atoms lies within 1.2 times their covalent radii's sum of one of the sheet's. A minimum that fails that test counts as bonded, but for a noble gas's. The energy that is simply called the well's is that of the lowest before the path's first hump, or where the faces are alike, of any deeper one after its last, whose mirror image would come first. One within the opening is any between the first and last humps, and can lie outside the sheet. The contacts are the shortest, and the tightest for the atoms' covalent radii, and needn't be whole shells. An element's widening is the mean move, away from the gas and within the sheet's plane, of its atom that is nearest to the gas and any up to 0.3 Å further.", "empty_sheet": {"cell": "C69", "lattice_constant_A": 2.456, "faces_are_alike": true, "widest_straight_channel_radius_to_the_nuclei_A": 1.9, "buckling_A": 0.0, "cell_moment_muB": {"r²SCAN+rVV10": 1.0, "HSE06+D3(BJ)": 1.0, "rev-vdW-DF2": 1.0, "RPBE+D3(0)": 1.0}, "about": "It was relaxed from the lowest form that an earlier search, in our DFT code, had found from starts near the plain cut. One whose atoms have hopped to other sites could be lower.", "largest_move_as_the_opening_relaxed_A": 0.47}, "free_gas": {"moment_muB": 0}, "outcome": "In r²SCAN+rVV10 the cell's moment at the top isn't that of the empty sheet and the free gas, so the top and any rate assume that the spin changes freely on the way.", "energies": {"top_over_the_free_gas_eV": {"r²SCAN+rVV10": 2.64, "HSE06+D3(BJ)": 2.85, "rev-vdW-DF2": 2.82, "RPBE+D3(0)": 3.18}, "well_over_the_free_gas_eV": {"r²SCAN+rVV10": -0.066, "HSE06+D3(BJ)": -0.032, "rev-vdW-DF2": -0.04, "RPBE+D3(0)": -0.035}, "top_over_the_well_eV": {"r²SCAN+rVV10": 2.71, "HSE06+D3(BJ)": 2.88, "rev-vdW-DF2": 2.86, "RPBE+D3(0)": 3.22}}, "agreement": {"top_over_the_free_gas": "The 4 functionals span 0.54 eV (20% of r²SCAN+rVV10's value), and agree on the sign.", "well_over_the_free_gas": "The 4 functionals span 0.034 eV (52% of r²SCAN+rVV10's value), and agree on the sign."}, "the_gas's_vibrations_per_cm": {"about": "Harmonic, with the sheet held still, and negative where imaginary. Those under about 100 are within the noise.", "at_the_top": [309, 474], "along_the_path": -217}, "what_zero_point_energy_would_add_to_the_top_eV": 0.049, "rates": {"about": "Passages a second through one opening, from the gas at 1 bar, by harmonic transition-state theory with no tunnelling: the prefactor times exp(−top/kT). The prefactor has the ideal gas's free energy, and its vibrations and zero-point energy, free and at the top, with the sheet held still and soft or imaginary modes taken as at least 50 cm⁻¹. It counts one saddle, however many alike there are, and assumes that the opening is empty, so it's rough, by a factor of ten or more. A method whose rate would exceed that at which the gas arrives at the channel is left out.", "at_25_C": {"the_gas's_entropy_J_per_mol_K": 146, "log10_of_arrivals_per_s": 8.6, "log10_of_the_prefactor_per_s": 5.6, "log10_of_the_rate_per_s": {"r²SCAN+rVV10": -39.1, "HSE06+D3(BJ)": -42.6, "rev-vdW-DF2": -42.1, "RPBE+D3(0)": -48.2}, "spread_in_decades": 9.1}, "at_400_C": {"the_gas's_entropy_J_per_mol_K": 163, "log10_of_arrivals_per_s": 8.4, "log10_of_the_prefactor_per_s": 5.9, "log10_of_the_rate_per_s": {"r²SCAN+rVV10": -13.9, "HSE06+D3(BJ)": -15.5, "rev-vdW-DF2": -15.3, "RPBE+D3(0)": -18.0}, "spread_in_decades": 4.0}}, "well_before_the_top": {"height_A": 2.63, "from_the_axis_A": 0.0, "closest_contacts_A": ["Ne to C 3.09", "Ne to C 3.38", "Ne to C 3.39", "Ne to C 3.44"], "bader_charge_e": -0.01, "largest_move_of_a_sheet_atom_A": 0.02, "cell_moment_muB": {"r²SCAN+rVV10": 1.0, "HSE06+D3(BJ)": 1.0, "rev-vdW-DF2": 1.0, "RPBE+D3(0)": 1.0}}, "top_of_the_path": {"height_A": -0.16, "from_the_axis_A": 0.1, "closest_contacts_A": ["Ne to C 1.97", "Ne to C 2.20", "Ne to C 2.20", "Ne to C 2.33"], "bader_charge_e": -0.04, "widening_A": {"C": 0.15}, "largest_move_of_a_sheet_atom_A": 0.71, "cell_moment_muB": {"r²SCAN+rVV10": 0.0, "HSE06+D3(BJ)": 0.0, "rev-vdW-DF2": 0.96, "RPBE+D3(0)": 0.97}, "largest_opposed_moments_in_the_atoms'_spheres_muB": {"r²SCAN+rVV10": [0.59, -0.14], "HSE06+D3(BJ)": [0.59, -0.14]}, "about_the_moments": "On the finer k-mesh r²SCAN+rVV10 gives the cell 0.26 μB, so these moments come partly from the coarser one.", "energy_of_deforming_the_sheet_alone_eV": 0.76}, "path": {"about": "In r²SCAN+rVV10 on the quicker settings and the coarser mesh, with the smearing's entropy. Here energies count from the first image, in which the gas is already near the sheet, at about -0.05 eV from the free gas. The images include the saddles that were climbed. The others are only roughly relaxed, on springs, and can lie a few per cent over those. Of two humps that mirror each other only one was climbed.", "images_height_A": [3.0, 2.49, 1.99, 1.48, 0.98, 0.47, -0.16, -0.45, -0.96, -1.48, -1.98, -2.49, -3.0], "images_eV": [0.0, -0.01, 0.07, 0.41, 1.15, 2.12, 2.71, 2.26, 1.19, 0.42, 0.07, -0.01, 0.0], "images_cell_moment_muB": [1.0, 1.0, 1.0, 1.0, 1.0, 1.0, 0.0, 2.0, 1.0, 1.0, 1.0, 1.0, 1.0], "saddles": [{"height_A": -0.16, "eV": 2.71}]}, "structures": {"about": "Cartesian positions in Å, from r²SCAN+rVV10, of the guest and then of 24 of the sheet's atoms about its way.", "cell": [[14.737, 0.0, 0.0], [-7.368, 12.762, 0.0], [0.0, 0.0, 14.0]], "empty": ["C -1.23 2.19 0.00", "C 0.00 1.60 0.00", "C -1.24 3.63 0.00", "C 2.44 -4.03 0.00", "C 1.39 -1.62 0.00", "C 2.46 -2.60 0.00", "C 2.37 -0.11 0.00", "C 3.69 -0.62 0.00", "C 1.23 2.19 0.00", "C 2.40 1.37 0.00", "C 0.00 4.33 0.00", "C 1.24 3.63 0.00", "C 3.74 -2.02 0.00", "C 3.64 2.16 0.00", "C -3.69 -0.61 0.00", "C -2.44 -4.03 0.00", "C -3.74 -2.02 0.00", "C -2.46 -2.60 0.00", "C -2.38 -0.10 0.00", "C -3.65 2.17 0.00", "C -2.40 1.37 0.00", "C 0.00 -3.87 0.00", "C -1.39 -1.64 0.00", "C 0.00 -2.22 0.00"], "well_before_the_top": ["Ne 0.00 0.00 2.62", "C -1.23 2.19 -0.01", "C 0.00 1.60 -0.02", "C -1.24 3.63 -0.01", "C 2.44 -4.03 0.00", "C 1.39 -1.62 0.00", "C 2.46 -2.60 0.00", "C 2.37 -0.11 0.00", "C 3.69 -0.62 0.00", "C 1.23 2.19 -0.01", "C 2.40 1.37 0.00", "C 0.00 4.33 -0.01", "C 1.24 3.63 -0.01", "C 3.74 -2.02 0.00", "C 3.64 2.16 0.00", "C -3.69 -0.61 0.00", "C -2.44 -4.03 0.00", "C -3.74 -2.02 0.00", "C -2.46 -2.60 0.00", "C -2.38 -0.10 0.00", "C -3.65 2.17 0.00", "C -2.40 1.37 0.00", "C 0.00 -3.87 0.00", "C -1.39 -1.64 0.00", "C 0.00 -2.22 0.00"], "top_of_the_path": ["Ne 0.00 -0.10 -0.32", "C -1.24 2.28 -0.34", "C 0.00 1.84 -0.67", "C -1.25 3.69 -0.12", "C 2.45 -4.08 0.06", "C 1.37 -1.80 -0.01", "C 2.47 -2.65 0.04", "C 2.42 -0.05 -0.07", "C 3.69 -0.61 0.02", "C 1.24 2.28 -0.34", "C 2.39 1.41 -0.18", "C 0.00 4.38 -0.08", "C 1.25 3.69 -0.12", "C 3.74 -2.02 0.06", "C 3.65 2.19 -0.07", "C -3.69 -0.61 0.02", "C -2.45 -4.08 0.06", "C -3.74 -2.02 0.06", "C -2.47 -2.65 0.04", "C -2.42 -0.05 -0.07", "C -3.65 2.19 -0.07", "C -2.39 1.41 -0.18", "C 0.00 -3.95 0.03", "C -1.37 -1.80 -0.01", "C 0.00 -2.40 0.00"]}, "run_times": ["r²SCAN+rVV10 relaxations of the perfect sheet's unit in VASP, at eight lattice constants (2 atoms): 292 s on 8 vCPUs (AMD EPYC).", "r²SCAN+rVV10 relaxation in VASP, with any trials of other spin states, 4 runs (69 to 70 atoms): 5,136 to 18,995 s each on 16 vCPUs (AMD EPYC).", "a search for resting places and paths, by the learned potential PET-MAD-S 1.6 (70 atoms): 281 s on 8 vCPUs (AMD EPYC).", "r²SCAN+rVV10 relaxation of one image across its path, in VASP, 13 runs (70 atoms): 371 to 5,560 s each on 16 vCPUs (AMD EPYC, Intel Xeon).", "r²SCAN+rVV10 search for a saddle in VASP, with the guest's vibrations and any trials of other spin states there (70 atoms): 5,684 s on 16 vCPUs (Intel Xeon).", "single points in VASP, with any trials of other spin states, by r²SCAN+rVV10, rev-vdW-DF2, RPBE+D3(0), 3 runs (69 to 70 atoms): 7,873 to 30,677 s each on 16 vCPUs (AMD EPYC).", "single points in VASP, with any trials of other spin states, by r²SCAN+rVV10, HSE06+D3(BJ), 3 runs (69 to 70 atoms): 6,768 to 7,857 s each on 32 vCPUs (Intel Xeon).", "single points in VASP, with any trials of other spin states, by r²SCAN+rVV10 (69 atoms): 6,118 s on 16 vCPUs (Intel Xeon).", "single points in VASP, with any trials of other spin states, by r²SCAN+rVV10, rev-vdW-DF2, RPBE+D3(0) (1 atoms): 257 s on 8 vCPUs (AMD EPYC).", "single points in VASP, with any trials of other spin states, by r²SCAN+rVV10, HSE06+D3(BJ) (1 atoms): 100 s on 8 vCPUs (AMD EPYC).", "single points in VASP, with any trials of other spin states, by r²SCAN+rVV10 (1 atoms): 58 s on 8 vCPUs (AMD EPYC)."]}